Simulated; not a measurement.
{"formula": "SeS2", "space_group": "P1", "property": "core-level shift in X-ray photoemission", "of": {"line": "Se 3d", "reference": "2H-NbSe₂, in space group 194"}, "method": {"name": "r²SCAN without spin–orbit coupling, with a core electron taken out of one atom in a supercell of 36 atoms, and the valence electrons relaxed (ΔSCF). Our own script subtracts the reference crystal's result", "program": "VASP 6.6.1, with our DFT code and pydefect 0.10.1 for a charged supercell's images", "known_error": "In our tests on 31 lines of mostly covalent crystals with a gap and no oxygen or halogen, it missed the measured shifts by 0.3 eV on average, usually too high, and by about 0.9 in diamond, AlN and ZnS, while in ionic oxides most shifts were about 1 eV too high."}, "notes": ["The hole leaves the supercell charged. The screening part includes a correction of +0.40 eV for its periodic images, with the electrons' permittivity of 4.2 to 6.0 that our DFT code gives in r²SCAN.", "Counted from the valence band's top, as the known error's measurements of such crystals are too, a shift tells as much of that top as of the atom's charge. Counted from the Fermi level, as most spectra are, the line would lie higher by up to that top's real distance from the conduction band. The top is r²SCAN's, whose error differs between kinds of state, so a small shift between two crystals with unlike tops may be the functional's.", "The sites of Se are numbered as the structure lists them, and a value without a site is the mean over its atoms.", "A positive shift is a higher binding energy than the reference's. The initial-state part is from the level's depth in the ground state, and the screening part is positive where the hole is screened less well than in the reference. Satellites, vibrations and surfaces are left out.", "The level's depth is from the crystal's own cell, and the screening part from two runs of the supercell with the same settings, with the hole and without. There the hole's atom is a species of its own, and the others may have softer PAW files.", "The reference was calculated at its measured structure.", "The remaining notes are on the crystal's structure and ground state.", "The gap in r²SCAN+rVV10 is typically 20 to 30% too narrow, by our tests."], "structure": {"cell": {"a": 4.532, "b": 6.285, "c": 6.257, "alpha": 78.89, "beta": 88.56, "gamma": 69.65}, "sites": [["Se", "1a", 0, 0, 0], ["Se", "1a", 0.0176, 0.0066, 0.3744], ["S", "1a", 0.1636, 0.3077, 0.3815], ["S", "1a", 0.5703, 0.2996, 0.8747], ["S", "1a", 0.7155, 0.5695, 0.7451], ["S", "1a", 0.752, 0.5701, 0.4123]], "relaxed_in": "r²SCAN+rVV10", "starting_structure": "a calculated one from the Alexandria database"}, "values": {"binding_energy_from_the_valence_band_top_eV": 54.49, "binding_energy_shift_eV": 1.39, "initial_state_part_eV": 0.66, "screening_part_eV": 0.73, "binding_energy_from_the_valence_band_top_by_site_eV": {"Se1": 54.49, "Se2": 54.48}, "binding_energy_shift_by_site_eV": {"Se1": 1.39, "Se2": 1.38}, "initial_state_part_by_site_eV": {"Se1": 0.65, "Se2": 0.67}, "screening_part_by_site_eV": {"Se1": 0.74, "Se2": 0.72}, "counted_from": "the valence band's top", "reference_counted_from": "the Fermi level"}, "ground_state": {"method": "r²SCAN+rVV10", "program": "our DFT code", "energy_above_hull_meV_per_atom": 45, "magnetic_order": "none"}, "run_times": {"this_property": ["Our DFT code, r²SCAN DFPT permittivity and Born charges with their ground state (6 atoms, 112 k-points, further k-points of its own for the field's response): 22 s on 16 vCPUs (AMD EPYC).", "pydefect, image-charge correction: 3 s on 4 vCPUs (AMD EPYC).", "Its runs, timed or not, include those on its reference."]}}